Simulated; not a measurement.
{"title": "C₂H₅* → C₂H₅(g), at a surface In atom on InP(001)-2×4 with mixed dimers", "sort": "desorption of a radical", "process": "epitaxy on InP from the vapour, or its doping, pretreatment or contamination", "equation": "C₂H₅* → C₂H₅(g)", "surface": "InP(001)-2×4 with mixed dimers: one In–P dimer on a whole layer of paired In atoms. It is clean but for the reacting site. The site is the two atoms of one dimer (In and P), of which the first bears C₂H₅ and the second nothing. The step takes place at the first of those two atoms. In the equation, * marks a group on the surface.", "series": [{"series": "desorption of a radical, as the reaction changes (crystal: InP; face: (001)-2×4 with mixed dimers; cover of the other sites: none; other atom's group: nothing; at a surface In atom)", "what_changes": "the reaction", "here": "C₂H₅* → C₂H₅(g)"}, {"series": "desorption of a radical, as the crystal changes (reaction: C₂H₅* → C₂H₅(g); face: (001)-2×4 with mixed dimers; cover of the other sites: none; other atom's group: nothing)", "what_changes": "the crystal", "here": "InP, at a surface In atom"}, {"series": "desorption of a radical, as the face changes (reaction: C₂H₅* → C₂H₅(g); crystal: InP; cover of the other sites: none; other atom's group: nothing; at a surface In atom)", "what_changes": "the face", "here": "(001)-2×4 with mixed dimers"}], "method": {"slab": "The slab has 7 atomic layers, and was built at the bulk's r²SCAN+rVV10 lattice constants. Its lowest two layers are held, as is the underside's ending of H on three dangling bonds in four. The top's reconstruction and cover were chosen, and weren't tested against others. For this record DFT relaxed all but the 56 held atoms of the slab's 131 (In₅₀P₅₀C₂H₂₉), in a periodic cell of 16.65 by 16.65 Å at 90° (2.77 nm²) that is 27.5 Å high.", "dft": "Plane-wave PAW DFT in our DFT code, with a cutoff of 510 eV (around which the plane waves fade out), the single k-point (0.25, 0.25), Gaussian smearing of 0.02 eV and a dipole correction. Each gas is one molecule in a box, at the same cutoff. Structures were converged on r²SCAN+rVV10's own forces, to 0.03 eV/Å unless a doubt says otherwise, by our optimiser, in which a learned potential only chooses the next point. Each energy is then a single point with a search for lower electronic states, magnetic ones included. The values in HSE06-D3(BJ), rev-vdW-DF2, RPBE and ωB97M-V are such single points on r²SCAN+rVV10's structures, and not those methods' own minima or saddles. RPBE has no dispersion term, so can put a state that dispersion binds, as it does a large adsorbed molecule, far too high.", "search": "Where a state's sites or forms were searched, that was done with the potential PET-MAD (PET-MAD-S 1.6, learned from r²SCAN without spin), with D3(BJ) added. DFT relaxed the lowest few, and its lowest is given, passing over any that were seen to have split or swapped atoms. A lower form may exist.", "warnings": "The optimiser's points go through the program's interface for dynamics, which can warn of a trajectory's energy whenever the search jumps to an unrelated structure. A real change of electronic state at a given structure shows against its single point, and is then listed as a doubt."}, "known_errors": ["Too few measurements were found to check this sort of step. Against the measured barrier to methyl's desorption from GaAs(001), whose face and coverage needn't be ours, r²SCAN+rVV10 was 0.37 eV too low (19% of its size). On the same structures the error was 0.26 eV (13%) in HSE06-D3(BJ), 0.36 eV (18%) in rev-vdW-DF2, 0.74 eV (38%) in RPBE.", "On our structures, mostly of non-metals, VASP's single points repeated 133 of r²SCAN+rVV10's barriers to 0.008 eV on average (1% of their mean size), and 159 reaction energies to 0.012 eV (1%). A finer k-mesh moved such values by under 0.01 eV on average (under 1%), and by 0.17 eV at most.", "Energies are electronic ones, extrapolated to no smearing, with no zero-point, thermal or entropy terms and no spin–orbit coupling. They hold for this slab and coverage, and the slab's size wasn't varied for this case."], "values": [{"quantity": "desorption energy", "definition": "The energy that it takes to break the In–C bond and carry the radical to the gas, with the surface relaxed before and after. No path between the two was calculated.", "eV": {"r²SCAN+rVV10": 0.92, "HSE06-D3(BJ)": 0.96, "rev-vdW-DF2": 1.06, "RPBE": 0.8}, "agreement": "The slab's 3 methods with dispersion agree on the sign, and span 0.14 eV, or 15% of r²SCAN+rVV10's value. RPBE, without dispersion, has the same sign as r²SCAN+rVV10."}], "states": {"about": "All of these are r²SCAN+rVV10's, unless a key names another method. An atom's number is its place in the cell, and a bonded neighbour is any atom within about 1.3 times the sum of the covalent radii, which at a saddle can be a mere contact. Atoms' moments are Hirshfeld's. A slab's gap and edges are those of the whole thin slab at its k-points, surface states and underside included, so they aren't the material's own. Those points omit Γ, so they can overstate even the slab's gap, and serve only to compare states. Where a molecule has no bound empty level, its LUMO is a state of its box. The dipole is the whole cell's, and is positive where its positive end is on top.", "each": [{"state": "the surface before", "formula": "In₅₀P₅₀C₂H₂₉", "forms_relaxed_by_dft": 2, "bonded_neighbours_Å": {"In2": "C125 2.20, P3 2.60, In11 2.87, In10 3.12", "C125": "H131 1.09, H130 1.09, C126 1.52, In2 2.20"}, "bader_charges_e": {"In2": 0.68, "C125": -0.29}, "moments_muB": {"cell": 1.0, "In10": 0.29, "In2": 0.15}, "gap_eV": {"r²SCAN+rVV10": 0.47, "HSE06-D3(BJ)": 0.75}, "band_edges_from_the_vacuum_eV": {"r²SCAN+rVV10": {"highest_filled": -4.71, "lowest_empty": -4.24}, "HSE06-D3(BJ)": {"highest_filled": -4.82, "lowest_empty": -4.08}}, "dipole_e_Å": 0.16, "positions_Å": "In2 8.39 7.45 16.01; P3 8.42 10.04 15.86; In10 6.09 6.28 14.27; In11 10.49 6.35 14.40; C125 7.76 6.81 18.02; C126 8.80 7.24 19.05; H130 6.79 7.26 18.21; H131 7.63 5.73 18.00"}, {"state": "the surface after", "formula": "In₅₀P₅₀H₂₄", "forms_relaxed_by_dft": 2, "bonded_neighbours_Å": {"In2": "P3 2.56, In11 2.82, In10 2.82"}, "bader_charges_e": {"In2": 0.45}, "gap_eV": {"r²SCAN+rVV10": 1.38, "HSE06-D3(BJ)": 1.7}, "band_edges_from_the_vacuum_eV": {"r²SCAN+rVV10": {"highest_filled": -4.67, "lowest_empty": -3.29}, "HSE06-D3(BJ)": {"highest_filled": -4.77, "lowest_empty": -3.07}}, "dipole_e_Å": 0.25, "positions_Å": "In2 8.38 7.44 15.47; P3 8.39 9.98 15.83; In10 6.03 6.27 14.45; In11 10.75 6.30 14.44"}, {"state": "C₂H₅ in the gas", "formula": "C₂H₅", "bonded_neighbours_Å": {"C1": "H6 1.08, H7 1.08, C2 1.48"}, "bader_charges_e": {"C1": -0.07}, "moments_muB": {"molecule": 1.0, "C1": 0.74}, "homo_lumo_gap_eV": {"r²SCAN+rVV10": 3.42, "HSE06-D3(BJ)": 4.01}}]}, "run_times": ["relaxations with the learned potential PET-MAD and D3(BJ), 2 runs (124 to 131 atoms): 37 to 46 s each on 8 vCPUs (AMD EPYC, Intel Xeon).", "r²SCAN+rVV10 relaxation in our DFT code, with the learned potential PET-MAD choosing the steps, 4 runs (124 to 131 atoms): 104 to 3,567 s each on 16 vCPUs (AMD EPYC, Intel Xeon).", "r²SCAN+rVV10 single point in our DFT code, with a search for lower electronic states, 4 runs (124 to 131 atoms): 298 to 1,427 s each on 16 vCPUs (AMD EPYC, Intel Xeon).", "rev-vdW-DF2 single point in our DFT code, with a search for lower electronic states, 2 runs (124 to 131 atoms): 137 to 813 s each on 16 vCPUs (AMD EPYC, AMD EPYC 9755).", "RPBE single point in our DFT code, with a search for lower electronic states, 2 runs (124 to 131 atoms): 253 to 520 s each on 16 vCPUs (Intel Xeon, Intel Xeon 6975P-C).", "HSE06-D3(BJ) single point in our DFT code, with a search for lower electronic states (131 atoms): 1,446 s on 32 vCPUs (AMD EPYC 9755).", "HSE06-D3(BJ) single point in our DFT code, with a search for lower electronic states (124 atoms): 2,282 s on 16 vCPUs (Intel Xeon).", "a run of our DFT code that needed more memory (124 atoms): 2,548 s on 16 vCPUs (Intel Xeon).", "ωB97M-V single point in our DFT code, with a search for lower electronic states (124 atoms): 4,007 s on 32 vCPUs (AMD EPYC 9755).", "r²SCAN+rVV10 relaxation of a molecule in our DFT code, with the learned potential PET-MAD choosing the steps (7 atoms): 41 s on 8 vCPUs (AMD EPYC).", "r²SCAN+rVV10 single point of a molecule in our DFT code, with a search for lower electronic states (7 atoms): 25 s on 8 vCPUs (AMD EPYC).", "rev-vdW-DF2 single point of a molecule in our DFT code, with a search for lower electronic states (7 atoms): 16 s on 8 vCPUs (AMD EPYC).", "RPBE single point of a molecule in our DFT code, with a search for lower electronic states (7 atoms): 10 s on 8 vCPUs (AMD EPYC).", "HSE06-D3(BJ) single point of a molecule in our DFT code, with a search for lower electronic states (7 atoms): 13 s on 8 vCPUs (AMD EPYC).", "ωB97M-V single point of a molecule in our DFT code, with a search for lower electronic states (7 atoms): 29 s on 8 vCPUs (AMD EPYC)."]}